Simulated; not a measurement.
{"formula": "TaV4W5", "space_group": "P4/mmm", "property": "orbital make-up of the electronic states", "method": {"name": "r²SCAN, with Löwdin's projections of the states", "program": "our DFT code", "known_error": "In our tests on 61 crystals, our DFT code and VASP agreed within 0.05 eV on a centre and 1 point on a share nine times in ten, but another choice of orbitals often changes a share by 10 to 60% of itself, and typically moves a centre by 0.1 eV, or by 0.3 for an early metal's d and 0.7 for a metal's p."}, "notes": ["Our DFT code projects the states on free atoms' orbitals, made orthogonal by Löwdin's method, and our own script averages over energy, so counts and shares are approximate.", "A shell's centre is the mean energy of the middle 80% of its filled states, over all its element's atoms, and its marks are the means around their 10% and 90% points. Its count includes its share of the bonds, so a formally empty shell has one too.", "Energies are from the Fermi level, and states are counted down to −17 eV. A shell may have gaps between its marks, so its centre is a mean and needn't be a level. Weight in a distant band can pull a mark far out, and the centre too.", "Densities of states are of both spins, and are converged to about 5%, except beside narrow peaks and in dips. Those at the Fermi level are averaged over about 0.1 eV, so beside a steep edge they take in its tail.", "The rest of the states lies in shells that aren't named, such as most elements' outer s, or in no orbital, as between the atoms. Most metals' empty p shells aren't projected on, so their neighbours' counts and shares take in part of that weight.", "These states are calculated without spin–orbit coupling, which would split Ta 5d and W 5d."], "structure": {"cell": {"a": 3.101, "c": 15.51}, "sites": [["Ta", "1a", 0, 0, 0], ["V", "2g", 0, 0, 0.2053], ["V", "2g", 0, 0, 0.4021], ["W", "1d", 0.5, 0.5, 0.5], ["W", "2h", 0.5, 0.5, 0.1087], ["W", "2h", 0.5, 0.5, 0.3045]], "relaxed_in": "r²SCAN", "starting_structure": "a calculated one from the Alexandria database"}, "values": {"filled_shells": {"Ta 5d": {"electrons_per_atom": 4.0, "centre_eV": -2.32, "lower_mark_eV": -4.5, "upper_mark_eV": -0.5}, "V 3d": {"electrons_per_atom": 3.9, "centre_eV": -1.58, "lower_mark_eV": -3.7, "upper_mark_eV": -0.3}, "W 5d": {"electrons_per_atom": 5.0, "centre_eV": -2.15, "lower_mark_eV": -4.1, "upper_mark_eV": -0.5}}, "states_at_the_fermi_level_per_eV_per_atom": 0.81, "mean_states_per_eV_per_atom_in_ranges_from_the_fermi_level": {"−1.5 to 0 eV": 1.37, "−0.3 to 0 eV": 1.05, "0 to 0.3 eV": 0.59, "0 to 1.5 eV": 0.47}, "shares_at_the_fermi_level_percent": {"V 3d": 40, "W 5d": 38, "Ta 5d": 6, "the rest": 15}, "states_at_the_fermi_level_per_eV_per_atom_of_its_element": {"Ta 5d": 0.47, "V 3d": 0.82, "W 5d": 0.62}}, "ground_state": {"method": "r²SCAN", "program": "our DFT code", "energy_above_hull_meV_per_atom": 54, "magnetic_order": "none"}, "notes_on_the_results": {"notes": ["Within 1.5 eV of the Fermi level the density of states, per eV and atom and averaged over about 0.1 eV, is highest (1.73) at −0.65 eV. It stays above half of that from −2.38 to −0.03 eV, which reaches beyond those 1.5 eV. Within 1.5 eV of the Fermi level it is lowest (0.30) at +0.80 eV."]}, "run_times": {"this_property": ["Our DFT code, r²SCAN single point with density of states (10 atoms, 363 k-points, 2,205-point k-mesh for the density of states): 17 s on 16 vCPUs (AMD EPYC)."]}}